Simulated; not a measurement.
{"formula": "In2SnS5", "space_group": "P1", "property": "effective masses", "method": {"name": "r²SCAN+rVV10 without spin–orbit coupling or phonons, as the bare bands' conductivity masses, averaged over each edge's carriers at 300 K", "program": "The DFT code and BoltzTraP2 26.3.1", "known_error": "In our tests against HSE06 with spin–orbit coupling, r²SCAN's mean masses were 8% off for the electrons of 12 semiconductors and 13% off for the holes of nine, which were mostly too light."}, "notes": ["A carrier's mass is the harmonic mean over directions.", "The distance to the next band is the least at one k-point, among the states within 0.1 eV of the edge.", "The remaining notes are on the crystal's structure and ground state.", "The gap in r²SCAN+rVV10 is typically 20 to 30% too narrow, by our tests."], "structure": {"cell": {"a": 6.319, "b": 6.282, "c": 6.729, "alpha": 70.13, "beta": 69.74, "gamma": 69.84}, "sites": [["In", "1a", 0, 0, 0], ["In", "1a", 0.4463, 0.387, 0.8281], ["Sn", "1a", 0.0174, 0.5858, 0.5673], ["S", "1a", 0.0211, 0.6261, 0.9201], ["S", "1a", 0.2252, 0.8394, 0.2766], ["S", "1a", 0.2776, 0.1841, 0.6618], ["S", "1a", 0.6063, 0.2129, 0.1341], ["S", "1a", 0.6743, 0.6027, 0.4927]], "relaxed_in": "r²SCAN+rVV10", "starting_structure": "a calculated one from the Alexandria database"}, "values": {"electron_mass_mₑ": 0.3, "electron_masses_by_direction_mₑ": {"at 22° from [1−11]": 0.25, "at 21° from [11−1]": 0.27, "at 19° from [1−1−1]": 0.42}, "electron_density_of_states_mass_mₑ": 0.29, "effective_density_of_conduction_states_at_300_K_per_cm3": 3.9e+18, "conduction_bottom_at": "Γ", "distance_to_the_next_conduction_band_eV": 1.26, "hole_mass_mₑ": 1.5, "hole_masses_by_direction_mₑ": {"at 8° from [11−1]": 0.59, "at 20° from [011]": 4.2, "at 21° from [1−10]": 7.7}, "hole_density_of_states_mass_mₑ": 2.6, "effective_density_of_valence_states_at_300_K_per_cm3": 1e+20, "valence_top_at": "Γ", "distance_to_the_next_valence_band_eV": 0.23}, "ground_state": {"method": "r²SCAN+rVV10", "program": "dft", "energy_above_hull_meV_per_atom": 169, "magnetic_order": "none"}, "run_times": {"this_property": ["r²SCAN+rVV10 single point with band energies, 5 runs (8 atoms, 48 k-points): from 7 s (bands at 290 k-points) to 28 s (bands at 128 k-points) on 16 vCPUs, summing to 61 s.", "BoltzTraP2, band interpolation and Boltzmann transport (8 atoms, 3 bands, 653 irreducible k-points): 10 s on 4 vCPUs (AMD EPYC).", "Together these used 17 vCPU-minutes."]}}